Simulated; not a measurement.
{"conductor": "TiN (rock salt)", "space_group": "Fm-3m (225)", "shape": "a free-standing (100) film", "atoms_in_the_bare_cut's_repeat": "Ti5N5", "cover_on_the_upper_face": "F", "nominal_thickness_nm_at_r²SCAN's_lattice": 1.06, "series": ["The (100) films of TiN (rock salt), with F on the upper face", "Covers on the 1.06 nm (100) film of TiN (rock salt)"], "about": "The ballistic conductance counts the channels that are open along the current, with the atoms at rest. It's the most that this perfect periodic structure could pass, with ideal contacts, and isn't a resistivity: a real line conducts far less once it's longer than a mean free path, and roughness can scatter its surface's states most.", "method": "Plane-wave PAW DFT in VASP, in r²SCAN, PBEsol and RPBE, at 450 eV, with the datasets N, F and Ti_pv, about 13 Å of vacuum and no dipole correction. The structure is r²SCAN's, and in PBEsol and RPBE it's scaled evenly to that method's own bulk volume, without being relaxed again. The self-consistent run, which gives the work function, has a Gaussian smearing of 0.06 eV, and k-points that span 60 Å or more. In its fixed potential we took the bands and their slopes at 522 k-points in r²SCAN, on a mesh that is 3 times as fine near the Fermi level. Our own script then continued each level linearly across its cell of that mesh, found the chemical potential at 300 K, and averaged the number of open channels over the electrons' energies. The bulk's values are calculated likewise, along the same direction. The nominal thickness is that of a layer that holds the conductor's atoms at the bulk's mean volume for an atom. The adsorption energy is over the bare film and half of a molecule of F2, at 0 K and with no zero-point energy, so a negative one binds. 1 fΩ m² is 10⁻¹⁵ Ω m², and one quantum is 77.5 µS.", "structure_found_by": "It's a flat cut through the crystal. It keeps r²SCAN's bulk lattice along its plane, in the shortest repeat. PBEsol relaxed all its atoms, both as cut and from a shaken start with no symmetry. The shaken one ended no lower, to within 5 meV, so r²SCAN then relaxed the other. Longer repeats and other packings weren't searched, so it needn't be the lowest form, and a real film might reconstruct or break up. One F atom in each 2 of those repeats was then set on the upper face at 6 places in turn, and the whole film was shaken and relaxed in PBEsol. Those ended up to 0.00 eV apart, and r²SCAN relaxed the lowest, in any symmetry that it nearly had and that cost it no energy. Other coverages, other orders and starts beneath the face weren't tried. The cover has one atom in every 2 repeats of the bare film, or 5.6 per nm². It's perfectly ordered, so it changes the bands but scatters nothing. Its atoms lie 4.2 Å apart, in rows that are 4.2 Å apart and run at 45° to [011] and 0° to [001]. r²SCAN's relaxation has 0.1 eV of smearing, and k-points that span 40 Å or more. With those it also tried a start with parallel moments and one with mixed signs. No moment of 0.1 μB stayed that lowers the cell by 3 meV, so the final runs start with no spin.", "tests": "Our sums gave free electrons' exact conductance within 1% in one, two and three dimensions, but they can miscount at a node or a small gap, usually upwards, unless the mesh there is very fine. Several metals' bulk conductances are within about 1% of those that a second code, our DFT code, gave by another method, and CoSi's and CuAl2's within 3%. A finer mesh moved most tested bulks' by at most about 1%. In seven films, of Cu, Ru, Mo, NiAl, MoP, CoSi and NbAs, a cutoff of 600 eV, 5 Å more vacuum, denser k-points or a finer mesh for the bands moved r²SCAN's conductance by at most 1.1%, its excess energy by 0.4% and its work function by 0.03 eV (0.7%). ", "lab_check": "The conductance hasn't been checked against measurements. The work functions missed our check, on 24 clean faces of ten elements, in films of 1.5 nm or more, against Derry, Kern and Worth's recommended values (as arXiv:1902.07811 quotes them). On average r²SCAN's were 0.28 eV (5.9%) off, PBEsol's 0.20 eV (4.2%) and RPBE's 0.41 eV (8.7%), mostly too low, where our mark was 5%. Their changes between faces were 38 to 43% off, against a mark of 35%, though about 89% had the right sign.", "results": {"r²SCAN": {"ballistic_conductance_along": {"[011]": {"in_quanta_of_2e2_over_h_per_nm_of_width": 15.4, "per_area_of_the_cross_section_per_fOhm_m2": 1.12, "the_bulk's_per_fOhm_m2": 1.26, "over_the_bulk's": 0.895, "over_the_bare_film's": 0.879, "quanta_with_the_chemical_potential_shifted_by_eV": {"-0.2": 13.0, "-0.1": 13.7, "+0.1": 16.1, "+0.2": 16.5}, "conductivity_over_the_bulk's_if_all_states_had_one_lifetime": 0.785}, "[001]": {"in_quanta_of_2e2_over_h_per_nm_of_width": 13.7, "per_area_of_the_cross_section_per_fOhm_m2": 1.0, "the_bulk's_per_fOhm_m2": 1.13, "over_the_bulk's": 0.893, "over_the_bare_film's": 0.852, "quanta_with_the_chemical_potential_shifted_by_eV": {"-0.2": 12.0, "-0.1": 12.4, "+0.1": 14.2, "+0.2": 14.5}, "conductivity_over_the_bulk's_if_all_states_had_one_lifetime": 0.785}}, "density_of_states_at_the_chemical_potential_per_eV_and_atom_of_the_conductor": 0.453, "the_bulk's_density_of_states": 0.409, "mean_of_the_two_faces'_work_functions_eV": 4.17, "adsorption_energy_eV_per_atom": -4.41}, "PBEsol": {"lengths_scaled_by": 0.9933, "ballistic_conductance_along": {"[011]": {"in_quanta_of_2e2_over_h_per_nm_of_width": 15.5, "per_area_of_the_cross_section_per_fOhm_m2": 1.14, "the_bulk's_per_fOhm_m2": 1.27, "over_the_bulk's": 0.898, "over_the_bare_film's": 0.876, "quanta_with_the_chemical_potential_shifted_by_eV": {"-0.2": 13.1, "-0.1": 13.7, "+0.1": 16.2, "+0.2": 16.6}, "conductivity_over_the_bulk's_if_all_states_had_one_lifetime": 0.78}, "[001]": {"in_quanta_of_2e2_over_h_per_nm_of_width": 13.8, "per_area_of_the_cross_section_per_fOhm_m2": 1.02, "the_bulk's_per_fOhm_m2": 1.13, "over_the_bulk's": 0.897, "over_the_bare_film's": 0.851, "quanta_with_the_chemical_potential_shifted_by_eV": {"-0.2": 12.0, "-0.1": 12.4, "+0.1": 14.3, "+0.2": 14.6}, "conductivity_over_the_bulk's_if_all_states_had_one_lifetime": 0.78}}, "density_of_states_at_the_chemical_potential_per_eV_and_atom_of_the_conductor": 0.466, "the_bulk's_density_of_states": 0.404, "mean_of_the_two_faces'_work_functions_eV": 4.23, "adsorption_energy_eV_per_atom": -3.98}, "RPBE": {"lengths_scaled_by": 1.0095, "ballistic_conductance_along": {"[011]": {"in_quanta_of_2e2_over_h_per_nm_of_width": 15.2, "per_area_of_the_cross_section_per_fOhm_m2": 1.1, "the_bulk's_per_fOhm_m2": 1.23, "over_the_bulk's": 0.897, "over_the_bare_film's": 0.875, "quanta_with_the_chemical_potential_shifted_by_eV": {"-0.2": 12.8, "-0.1": 13.5, "+0.1": 16.0, "+0.2": 16.5}, "conductivity_over_the_bulk's_if_all_states_had_one_lifetime": 0.784}, "[001]": {"in_quanta_of_2e2_over_h_per_nm_of_width": 13.6, "per_area_of_the_cross_section_per_fOhm_m2": 0.985, "the_bulk's_per_fOhm_m2": 1.1, "over_the_bulk's": 0.897, "over_the_bare_film's": 0.849, "quanta_with_the_chemical_potential_shifted_by_eV": {"-0.2": 11.9, "-0.1": 12.2, "+0.1": 14.1, "+0.2": 14.5}, "conductivity_over_the_bulk's_if_all_states_had_one_lifetime": 0.784}}, "density_of_states_at_the_chemical_potential_per_eV_and_atom_of_the_conductor": 0.495, "the_bulk's_density_of_states": 0.44, "mean_of_the_two_faces'_work_functions_eV": 4.08, "adsorption_energy_eV_per_atom": -3.9}}, "agreement_on_the_conductance_per_area": {"[011]": {"range_across_methods_as_percent_of_their_mean": 3, "it_is": "below the bulk's in every method"}, "[001]": {"range_across_methods_as_percent_of_their_mean": 3, "it_is": "below the bulk's in every method"}}, "inside_the_film": {"about": "In r²SCAN. The shares of the conductance along [011] weigh each state by its projections on the atoms' spheres, which favour d orbitals.", "layers": 5, "spacings_of_the_top_layers_in_the_bulk_and_here_A": [[2.117, 2.138], [2.117, 2.138], [2.117, 2.125]], "the_cover": {"atoms_per_nm2": 5.6, "height_over_the_conductor's_highest_atom_A": 1.79, "bonds_within_1.25_times_its_shortest_A": {"Ti": [1.79]}, "percent_of_the_conductance": 0.2}, "percent_of_the_conductance_by_layer_from_the_top": [["Ti2N2", 15.6], ["Ti2N2", 19.5], ["Ti2N2", 20.7], ["Ti2N2", 23.4], ["Ti2N2", 20.6]]}, "structure_in_r²SCAN": {"repeat_A": [[2.9943, 2.9943, 0.0], [-2.9943, 2.9943, 0.0]], "currents'_directions": {"[011]": [1.0, 0.0, 0.0], "[001]": [0.707, 0.707, 0.0]}, "atoms_A": [["N", 1.493, 1.44, 7.396], ["Ti", -0.004, -0.057, 7.556], ["N", -0.004, -0.057, 9.584], ["Ti", 1.493, 1.44, 9.57], ["N", 1.493, 1.44, 11.698], ["Ti", -0.004, -0.057, 11.724], ["N", -0.004, -0.057, 13.822], ["Ti", 1.493, 1.44, 13.834], ["N", 1.493, 1.44, 15.933], ["Ti", -0.004, -0.057, 15.826], ["N", 1.493, 4.435, 7.396], ["Ti", -0.004, 2.937, 7.563], ["N", -0.004, 2.937, 9.552], ["Ti", 1.493, 4.435, 9.57], ["N", 1.493, 4.435, 11.698], ["Ti", -0.004, 2.937, 11.656], ["N", -0.004, 2.937, 13.84], ["Ti", 1.493, 4.435, 13.834], ["N", 1.493, 4.435, 15.933], ["Ti", -0.004, 2.937, 16.189], ["F", -0.004, 2.937, 17.979]]}, "run_times": ["r²SCAN relaxation of a bulk crystal, in VASP, 2 runs (2 atoms): 19 to 41 s each on 16 vCPUs (AMD EPYC).", "r²SCAN bands of a bulk crystal, in VASP (2 atoms): 343 s on 16 vCPUs (Intel Xeon).", "PBEsol relaxation of a bulk crystal, in VASP, 2 runs (2 atoms): 12 to 13 s each on 16 vCPUs (AMD EPYC, Intel Xeon).", "PBEsol bands of a bulk crystal, in VASP (2 atoms): 87 s on 16 vCPUs (Intel Xeon).", "RPBE relaxation of a bulk crystal, in VASP, 2 runs (2 atoms): 11 to 15 s each on 16 vCPUs (AMD EPYC, Intel Xeon).", "RPBE bands of a bulk crystal, in VASP (2 atoms): 105 s on 16 vCPUs (Intel Xeon).", "PBEsol relaxation of a film, in VASP, 9 runs (10 to 21 atoms): 119 to 4,151 s each on 16 vCPUs (AMD EPYC, Intel Xeon).", "r²SCAN relaxation of a film, in VASP, 2 runs (10 to 21 atoms): 548 to 1,183 s each on 16 vCPUs (AMD EPYC, Intel Xeon).", "r²SCAN single point of a film, in VASP, 5 runs (10 to 21 atoms): 178 to 885 s each on 16 vCPUs (AMD EPYC, Intel Xeon).", "r²SCAN bands of a film, in VASP, 2 runs (10 to 21 atoms): 3,534 to 4,717 s each on 16 vCPUs (AMD EPYC).", "r²SCAN single point of a bulk crystal, in VASP (2 atoms): 57 s on 16 vCPUs (Intel Xeon).", "PBEsol bands of a film, in VASP, 2 runs (10 to 21 atoms): 873 to 3,826 s each on 16 vCPUs (AMD EPYC).", "PBEsol single point of a bulk crystal, in VASP (2 atoms): 21 s on 16 vCPUs (Intel Xeon).", "RPBE bands of a film, in VASP, 2 runs (10 to 21 atoms): 1,130 to 3,563 s each on 16 vCPUs (AMD EPYC).", "RPBE single point of a bulk crystal, in VASP (2 atoms): 18 s on 16 vCPUs (Intel Xeon).", "PBEsol relaxation of a film, in VASP, which ended unfinished (21 atoms): 3,761 s on 16 vCPUs (AMD EPYC).", "r²SCAN relaxation of a molecule, in VASP, 2 runs (2 atoms): 22 to 31 s each on 16 vCPUs (AMD EPYC).", "r²SCAN single point of a molecule, in VASP (2 atoms): 42 s on 16 vCPUs (AMD EPYC).", "PBEsol single point of a film, in VASP (10 atoms): 108 s on 16 vCPUs (Intel Xeon).", "PBEsol relaxation of a molecule, in VASP, 2 runs (2 atoms): 6 to 47 s each on 16 vCPUs (AMD EPYC).", "PBEsol single point of a molecule, in VASP (2 atoms): 12 s on 16 vCPUs (AMD EPYC).", "RPBE single point of a film, in VASP (10 atoms): 168 s on 16 vCPUs (Intel Xeon).", "RPBE relaxation of a molecule, in VASP, 2 runs (2 atoms): 8 to 17 s each on 16 vCPUs (AMD EPYC).", "RPBE single point of a molecule, in VASP (2 atoms): 12 s on 16 vCPUs (AMD EPYC)."]}